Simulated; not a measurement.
{"formula": "KI", "space_group": "Fm-3m", "property": "an insulator's quasiparticle gap, as photoemission measures it", "method": {"name": "G₀W₀, starting from the crystal as relaxed in r²SCAN+rVV10", "program": "dft", "settings": {"start": "PBE"}, "as_run": ["G₀W₀ from PBE, by the DFT code, on the structure that r²SCAN+rVV10 relaxed in the DFT code, with the screening's full dependence on frequency and without spin–orbit coupling or phonons."], "by_quantity": ["band gap, least direct gap: G₀W₀ from PBE"], "in_general": "One step of many-body perturbation theory corrects a starting functional's band edges for screened exchange and correlation. Excitons, phonons and spin–orbit coupling, which usually lower absorption edges, are left out. Started from r²SCAN it averaged 0.1 eV above 24 simple solids' measured gaps, and started from HSE06 0.3, scattering by 0.2. From r²SCAN, shallow filled d levels left gaps too narrow, by 1.4 eV in CuCl and 0.5 in ZnO, probably partly because our basis is incomplete. The DFT code calculates the quasiparticle levels. Our own scripts extrapolate them in plane waves and k-points, interpolate the corrections onto the crystal's denser bands, and for heavy atoms may estimate spin–orbit coupling from its effect in r²SCAN.", "caveats": ["One step of GW depends on its start. From PBE it usually leaves gaps too narrow, most with shallow filled d levels, or where it more than doubles PBE's gap."]}, "notes": ["G₀W₀ from PBE, by the DFT code, on the structure that r²SCAN+rVV10 relaxed in the DFT code, with the screening's full dependence on frequency and without spin–orbit coupling or phonons."], "values": {"band_gap_by_G₀W₀_from_PBE_in_eV": 6.25, "least_direct_gap_by_G₀W₀_from_PBE_in_eV": 6.25, "excess_of_the_least_direct_gap_over_the_band_gap_by_G₀W₀_from_PBE_in_eV": 0}, "structure": {"cell": {"a": 7.006}, "sites": [["K", "4a", 0, 0, 0], ["I", "4b", 0.5, 0.5, 0.5]], "relaxed_in": "r²SCAN+rVV10", "starting_structure": "a measured one from the Crystallography Open Database"}, "notes_on_the_results": {"notes": ["Band gap by G₀W₀: 6.25 eV, direct, at Γ.", "In PBE, G₀W₀'s two edge states lie 4.03 eV apart. With bare exact exchange in place of PBE's exchange and correlation they would lie 10.7 eV apart, so screening takes back 4.5 eV. The quasiparticles' weights Z are 0.80 at the top and 0.85 at the bottom.", "Convergence: 64 k-points, with the screening and the empty bands cut off at 100 eV, give an unconverged 6.12 eV. Extrapolating the mesh, from 27 and 64 points, changes that by +0.01 eV. Extrapolating the basis, by runs with harder PAW files and cutoffs of up to 400 eV on a coarser mesh, and by a remainder that is fitted to higher cutoffs in small cells, changes it by +0.13 eV. The numerical error is about ±0.05 eV, mostly from the basis.", "Spin–orbit coupling narrows r²SCAN's gap by 0.32 eV."], "on_the_method": {"caveats": ["The numerical error is about ±0.05 eV, mostly from the basis."], "uncertainty_of_the_calculation": {"band gap": "0.05 eV"}}}, "run_times": {"this_calculation": ["G₀W₀@PBE quasiparticle energies with their ground state, 6 runs (2 atoms): from 3 s (2×2×2 k-mesh, 208 bands, 100 eV screening cutoff) to 3.9 min (2×2×2 k-mesh, 1,574 bands, 400 eV screening cutoff) on 4 vCPUs, summing to 4.8 min.", "r²SCAN+rVV10 single point with band energies (2 atoms, 5×5×5 k-mesh, bands at 7 k-points): 7 s on 4 vCPUs (Intel Xeon).", "r²SCAN single point, 2 runs (2 atoms): 1 s (5×5×5 k-mesh) and 1 s (432 k-points) on 4 vCPUs (Intel Xeon).", "r²SCAN single point with band energies, 2 runs (2 atoms, 5×5×5 k-mesh): 2 s (bands at 2 k-points) and 7 s (bands at 47 k-points) on 4 vCPUs (Intel Xeon).", "r²SCAN+SOC single point with band energies (2 atoms, 5×5×5 k-mesh, with a search for the band edges over many further k-points): 20 s on 4 vCPUs (Intel Xeon).", "Together these used 22 vCPU-minutes."]}}